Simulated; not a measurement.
{"formula": "BaYAgS3", "space_group": "P2_1/m", "property": "dielectric response", "method": {"name": "r²SCAN perturbation theory for the field, and r²SCAN+rVV10 finite displacements for the vibrations, at 0 K", "program": "dft", "known_error": "In our tests against measurements, in r²SCAN, electronic permittivities over 5, in transition metals' compounds, were typically 16% too high (12 crystals), and static ones under 20 in those compounds were 13% off (10, mostly measured at room temperature)."}, "notes": ["In our tests on crystals that have gaps under 1.5 eV and no Pb or Bi, the electronic permittivity was up to 40% off.", "The indices and the reflectance, at normal incidence, hold well below the gap and above the vibrations, and the polarisability is by Clausius and Mossotti's relation. A single permittivity is a mean over directions, and the single index and the reflectance follow from the mean electronic permittivity. The principal indices are listed lowest first, and the birefringence is their spread.", "Tensors have x along a and y in the plane of a and b, and a Born tensor is that of the atom at its site's listed position, with a row for each direction of the field. An element's sites are numbered in the structure's order.", "The listed frequencies are harmonic, at Γ and transverse, with each degenerate set given once. Stability away from Γ wasn't calculated.", "The remaining notes are on the crystal's structure and ground state.", "r²SCAN+rVV10 puts Cu's and Ag's filled d levels too high, so such a compound's gap is typically 0.6 to 1.1 eV too narrow, and can close."], "caution": "Some of these results are doubtful; see the notes after them.", "structure": {"cell": {"a": 8.343, "b": 4.09, "c": 9.112, "beta": 106.06}, "sites": [["Ag", "2e", 0.0909, 0.25, 0.0912], ["Ba", "2e", 0.2081, 0.25, 0.7468], ["Y", "2e", 0.6768, 0.25, 0.6582], ["S", "2e", 0.1078, 0.25, 0.3718], ["S", "2e", 0.5486, 0.25, 0.3469], ["S", "2e", 0.7505, 0.25, 0.9719]], "relaxed_in": "r²SCAN+rVV10", "starting_structure": "a calculated one from the Open Quantum Materials Database"}, "values": {"static_permittivity": 13.4, "electronic_permittivity": 5.63, "ionic_permittivity": 7.8, "refractive_index": 2.37, "principal_refractive_indices": [2.281, 2.416, 2.42], "birefringence": 0.139, "reflectance_below_the_gap": 0.166, "electronic_polarisability_Å3_per_formula_unit": 21.6, "static_permittivity_tensor": [[12.7, 0, 1.7], [0, 14.3, 0], [1.7, 0, 13.3]], "electronic_permittivity_tensor": [[5.29, 0, 0.22], [0, 5.86, 0], [0.22, 0, 5.75]], "born_charges_e": [{"site": "Ag", "mean": 0.67, "tensor": [[0.69, 0, 0.02], [0, 0.84, 0], [0.15, 0, 0.49]]}, {"site": "Ba", "mean": 2.88, "tensor": [[3.06, 0, -0.65], [0, 2.65, 0], [-0.52, 0, 2.94]]}, {"site": "Y", "mean": 3.65, "tensor": [[2.88, 0, 0.97], [0, 4.26, 0], [0.75, 0, 3.82]]}, {"site": "S1", "mean": -2.37, "tensor": [[-2.33, 0, -0.02], [0, -2.69, 0], [-0.07, 0, -2.09]]}, {"site": "S2", "mean": -2.59, "tensor": [[-2.67, 0, -0.15], [0, -2.88, 0], [-0.2, 0, -2.22]]}, {"site": "S3", "mean": -2.25, "tensor": [[-1.63, 0, -0.18], [0, -2.17, 0], [-0.11, 0, -2.94]]}], "infrared_active_frequencies_cm-1": [50, 65, 91, 91, 108, 133, 168, 181, 194, 205, 219, 237, 245, 271, 281], "permittivity_that_each_adds": [0.16, 0.01, 0.19, 0.05, 0.26, 1.17, 1.38, 2.29, 0.02, 0.9, 0.45, 0.02, 0.76, 0.1, 0.03], "other_optical_frequencies_cm-1": [51, 67, 67, 89, 94, 111, 114, 128, 164, 192, 202, 219, 226, 229, 236, 248, 263, 290], "highest_polar_longitudinal_frequency_cm-1": 309}, "ground_state": {"method": "r²SCAN+rVV10", "program": "dft", "energy_above_hull_meV_per_atom": 15, "magnetic_order": "none"}, "notes_on_the_results": {"notes": ["The least direct gap is only 1.42 eV in r²SCAN+rVV10, whose gaps are usually too narrow, so the electronic permittivity and the figures that grow with it may be too large. In our tests r²SCAN's ε∞ was 7% above measurement in GaAs, but 29% in Cu₂O, whose band edge has d states.", "Of the 7.80 that the ions add to the mean permittivity, 2.29 comes from the vibration at 181 cm⁻¹ (kinetic energy 76% S and 19% Y), 1.38 from that at 168 cm⁻¹ (71% S and 15% Y) and 1.17 from that at 133 cm⁻¹ (50% Ba, 27% S and 23% Y). The lowest vibration that adds 0.1 or more is at 50 cm⁻¹ (51% Ag, 31% Ba and 12% S), and adds 0.16. The polar vibrations' mean frequency, weighted by what each adds and taken over inverse squares, is 150 cm⁻¹.", "The lowest optical vibration's kinetic energy is 51% Ag, 31% Ba and 12% S, and the highest one's 97% S.", "The structure's symmetry forbids piezoelectricity.", "The remaining notes are on the crystal's structure and ground state.", "The crystal lies 15 meV per atom above another structure of this formula, one from OQMD in space group Cmcm."]}, "run_times": {"this_property": ["r²SCAN+rVV10 finite-difference Γ-point phonons with their ground state (12 atoms, 80 k-points): 62 s on 16 vCPUs (AMD EPYC).", "r²SCAN DFPT permittivity and Born charges with their ground state (12 atoms, 80 k-points, further k-points of its own for the field's response): 32 s on 16 vCPUs (AMD EPYC).", "Together these used 25 vCPU-minutes."]}}